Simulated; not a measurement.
{"formula": "Ba2MgZn3Ge4", "space_group": "P-4m2", "property": "plasma frequency and Fermi velocity", "method": {"name": "r²SCAN", "program": "The DFT code and BoltzTraP2 26.3.1", "known_error": "In our tests on 28 metals, its plasma frequencies missed the measured ones by 13% in the median and were mostly too high, most of all in the magnets Fe and FeSn, at 1.7 and 2.6 times the measured."}, "notes": ["BoltzTraP2 interpolated the bands from 4125 irreducible k-points. The sums over the Fermi surface are at 300 K, without spin–orbit coupling. The plasma frequency is Drude's, unscreened. All electrons are taken to have one mean free path λ, which isn't calculated. Correlations that make electrons heavier are left out."], "values": {"plasma_frequency_eV": 4.56, "rms_fermi_velocity_1e5_m_per_s": 9.07, "resistivity_times_mean_free_path_1e-16_ohm_m2": 23.7, "lowest_plasma_frequency_eV": 1.4, "highest_plasma_frequency_eV": 5.49, "resistivity_times_mean_free_path_along_best_axis_1e-16_ohm_m2": 16.7, "resistivity_times_mean_free_path_along_worst_axis_1e-16_ohm_m2": 146}, "structure": {"cell": {"a": 4.518, "c": 10.925}, "sites": [["Ba", "2g", 0, 0.5, 0.2549], ["Mg", "1a", 0, 0, 0], ["Zn", "1b", 0.5, 0.5, 0], ["Zn", "2g", 0, 0.5, 0.6274], ["Ge", "1c", 0.5, 0.5, 0.5], ["Ge", "1d", 0, 0, 0.5], ["Ge", "2g", 0, 0.5, 0.863]], "relaxed_in": "r²SCAN", "starting_structure": "a calculated one from the Alexandria database"}, "ground_state": {"method": "r²SCAN", "program": "dft", "energy_above_hull_meV_per_atom": 8, "magnetic_order": "none"}, "notes_on_the_results": {"notes": ["The plasma frequency is 5.49 eV in the ab plane and 1.40 along c, with a root mean square of 4.56. On their own k-mesh, these sums have 0.22 states per eV and atom at the Fermi level.", "The resistivity times λ is 16.7 × 10⁻¹⁶ Ω m² in the ab plane and 146 along c, with a harmonic mean of 23.7."]}, "run_times": {"this_property": ["r²SCAN single point with band energies (10 atoms, 196 k-points, bands at 42 k-points): 29 s on 4 vCPUs (AMD EPYC).", "r²SCAN single point with band energies, 11 runs (10 atoms, 196 k-points): from 17 s (bands at 105 k-points) to 2.2 min (bands at 2,062 k-points) on 16 vCPUs (AMD EPYC), summing to 9.0 min.", "BoltzTraP2, band interpolation and Boltzmann transport, 5 runs (10 atoms, 6 bands): from 8 s (42 irreducible k-points) to 22 s (1,507 irreducible k-points) on 4 vCPUs (AMD EPYC), summing to 62 s.", "BoltzTraP2, band interpolation and Boltzmann transport (10 atoms, 6 bands, 4,125 irreducible k-points): 79 s on 32 vCPUs (Intel Xeon).", "Together these used 3.2 vCPU-hours."]}}